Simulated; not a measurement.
{"film": "amorphous In–Ga–Zn oxide (In:Ga:Zn = 5:1:6)", "defect": "one added H", "method": "Plane-wave PAW DFT in VASP 6.6.1, with the potentials In_d, Ga_d_GW, Zn, O and H, at 450 eV, in a periodic amorphous cell of about 72 metal atoms, made self-consistent at the one k-point (¼, ¼, ¼). Each run begins with a rough one in PBEsol, which in a charged cell gives a BRMIX warning, as it starts from neutral atoms. Every run is a single point at a structure that r²SCAN relaxed in our DFT code, in a cell that a learned potential had quenched. A defect's structure is a minimum from a search about one site. It needn't be the lowest there, nor its charge the stable one. The cell has one defect for about 100 O, and a uniform background cancels any charge. Its O are matched to the perfect film's by the least movement, which also names any vacant site, and a distance from the defect is from the nearest of that site and its H. The O K edge is the absorption of X-rays by one O's 1s electron, in the dipole approximation, as the mean of three polarisations. The cell is made self-consistent, without spin, with a whole 1s electron or half of one taken from that O and from the cell, in the meta-GGA r²SCAN or LAK. With that density held, the empty levels are found at four special k-points. A line's energy is its level, plus the cost in total energy of the whole hole in the same functional, plus one constant for each method, which puts crystalline ZnO's highest peak at 537.6 eV, the median of seven published spectra, which span 1.1 eV. Lines are Gaussians, 1 eV wide at half height, and there are no vibrations or excitations of a second electron. Everything is for 528 to 548 eV. The edge is where the cross-section first reaches 0.25 Mb, the mean energy is weighted by it, and a peak is a maximum that stands out by 3% of the highest. An initial-state shift is the depth of r²SCAN's 1s level with no hole, less the mean in the perfect cell. For that, the levels of the half of the atoms that lie furthest from the defect are aligned with the perfect cell's. The O is the hydroxyl's, or at a vacancy the one within 4 Å whose level the vacancy changes most, up or down. It's compared with the O at the same site of the perfect film. A film's spectrum would be the mean over all its O. The initial-state shifts aren't corrected for the charged defect's periodic images or background. In, Ga and Zn count as bonded to O within 2.65, 2.35 and 2.5 Å, and to H within 2.45, 2.2 and 2.25, and H to O within 1.3.", "film's_making": "The film is modelled by 7 cubic, periodic and stoichiometric cells of 162 atoms, with no surface and no hydrogen of their own. A learned potential cooled each from a melt, at 10 K/ps from 1,900 to 700 K, at no pressure. 1 more of this film's cells was dropped for beginning to crystallise. r²SCAN relaxed the cells to zero pressure, though a cube keeps a shear stress of about 1 GPa, and aged them: it put a vacancy (neutral, and +2) or a proton at each O, or a hydride beside each metal atom, relaxed, undid that and relaxed again, and kept any form that was over 0.04 eV lower with no O–O or metal–metal bond. A wider search can still find lower ones. A sputtered or ALD film isn't made so, and its structure may differ.", "known_errors": "At three sites in r²SCAN with a whole hole, a 3×3×3 mesh in place of the four k-points changed the cross-section by 1% on average, and moved the edge and peaks by at most 0.1 eV, though a faint peak can come or go. No larger cell was tried, and no second code has repeated a spectrum.", "lab_check": "Six measured peaks of crystalline β-Ga₂O₃, In₂O₃ and Mg(OH)₂ were compared with our nearest ones. On the scale that we had fixed beforehand, from the highest peaks of ZnO and MgO, r²SCAN's with a whole hole were 1.0 eV off on average, or 30% of the peaks' spacing, which misses our bar of 15%. That matched different peaks of MgO, so after seeing the spectra we set the scale here on ZnO alone. On it the miss is 0.5 eV (15%) with a whole hole in either functional, which is no fresh test. Half a hole does as well on the oxides, but gives no separate first peak in the hydroxide. The heights weren't checked, and we found no measured spectrum of a film like these or of a defect.", "series": "O K edges: added H atoms in amorphous In–Ga–Zn oxide (In:Ga:Zn = 5:1:6)", "cell": {"name": "cell 4, site 81", "atoms_with_no_defect": "In30 Ga6 Zn36 O90", "side_Å": 12.75, "film's_density_g/cm³": 6.14}, "charge": "+1", "hydrogen_is": "a hydroxyl", "atoms_within_4_Å_of_the_defect_or_described_below,_by_their_numbers_in_this_cell,_xyz_in_Å": "H 162: 0.00 0.00 0.00; O 81: 0.43 -0.16 0.88; O 147: -0.63 1.03 -1.06; Zn 62: -1.20 -0.38 2.02; Zn 43: -0.78 2.20 0.54; In 20: 1.06 0.53 -2.19; Zn 64: 2.13 1.41 1.07; In 1: 1.62 -1.79 1.67; O 105: 2.38 1.63 -0.92; In 12: -2.27 0.30 -2.08; O 110: 1.60 -1.62 -2.11; O 104: -2.00 1.49 1.90; O 97: -2.76 -1.25 1.22; O 74: 0.91 2.98 1.23; O 101: -0.59 -0.60 -3.25; O 93: -0.12 -2.94 1.85; O 121: 2.29 -0.06 2.67; In 14: -0.26 -2.66 -2.59; Zn 41: -3.55 0.59 0.99; O 148: 3.11 -2.05 0.22; O 146: -0.49 -0.81 3.75; O 127: -3.56 1.38 -0.80; O 158: -3.00 -1.63 -1.89; In 26: -2.73 -2.85 -0.16", "O": "atom 81", "is": "a hydroxyl's O", "neighbours_(and_how_many_O_each_metal_has)": "Zn at 2.01 Å (4 O), In at 2.17 Å (5 O), Zn at 2.32 Å (5 O); H at 0.990 Å", "from_the_defect_Å": 0.99, "in_the_perfect_film": "Zn at 2.02 Å (4 O), In at 2.14 Å (5 O), Zn at 2.24 Å (5 O), In at 2.36 Å (6 O)", "moved_from_there_Å": 0.41, "initial-state_shift_in_r²SCAN_eV": 0.53, "of_which_the_change_from_the_perfect_film_eV": 0.7, "absorption_in_the_perfect_film": {"cross-section_in_Mb_at_every_0.5_eV_from_528_eV": {"r²SCAN, whole hole": "0.00 0.00 0.00 0.00 0.02 0.07 0.16 0.34 0.58 0.80 0.86 0.85 0.83 0.82 0.87 0.90 0.89 0.81 0.73 0.66 0.65 0.63 0.55 0.50 0.44 0.40 0.36 0.32 0.33 0.34 0.33 0.33 0.32 0.29 0.28 0.29 0.30 0.30 0.30 0.29 0.31", "r²SCAN, half a hole": "0.00 0.00 0.00 0.02 0.06 0.13 0.25 0.42 0.62 0.75 0.81 0.83 0.85 0.92 0.98 1.08 1.13 1.04 0.91 0.88 0.91 0.82 0.75 0.66 0.59 0.52 0.44 0.43 0.42 0.40 0.41 0.39 0.35 0.33 0.33 0.33 0.32 0.33 0.33 0.33 0.34", "LAK, whole hole": "0.00 0.00 0.00 0.01 0.02 0.07 0.18 0.36 0.60 0.80 0.82 0.82 0.83 0.83 0.87 0.87 0.84 0.77 0.70 0.64 0.62 0.60 0.52 0.48 0.43 0.39 0.35 0.31 0.32 0.33 0.32 0.32 0.32 0.29 0.27 0.29 0.30 0.30 0.29 0.29 0.30"}, "peaks_in_eV_(and_Mb)": {"r²SCAN, whole hole": "532.9 (0.86), 535.6 (0.90)", "r²SCAN, half a hole": "535.9 (1.13), 537.9 (0.91)", "LAK, whole hole": "535.3 (0.87)"}, "edge_eV": {"r²SCAN, whole hole": 531.27, "r²SCAN, half a hole": 531.01, "LAK, whole hole": 531.22}, "mean_energy_eV": {"r²SCAN, whole hole": 537.82, "r²SCAN, half a hole": 537.92, "LAK, whole hole": 537.79}}, "absorption_with_the_defect": {"cross-section_in_Mb_at_every_0.5_eV_from_528_eV": {"r²SCAN, whole hole": "0.00 0.00 0.00 0.00 0.00 0.00 0.00 0.01 0.03 0.09 0.20 0.34 0.49 0.59 0.69 0.73 0.80 0.97 1.08 1.10 1.03 0.96 0.99 1.04 1.01 0.88 0.70 0.51 0.40 0.39 0.42 0.42 0.41 0.42 0.43 0.41 0.35 0.31 0.29 0.28 0.28", "r²SCAN, half a hole": "0.00 0.00 0.00 0.00 0.00 0.00 0.01 0.03 0.07 0.14 0.23 0.33 0.41 0.49 0.55 0.59 0.70 0.83 0.98 1.19 1.17 0.95 0.87 0.92 0.98 1.08 1.08 0.86 0.67 0.67 0.65 0.58 0.56 0.58 0.58 0.51 0.43 0.38 0.35 0.35 0.34", "LAK, whole hole": "0.00 0.00 0.00 0.00 0.00 0.00 0.00 0.01 0.03 0.09 0.20 0.34 0.48 0.58 0.68 0.75 0.80 0.94 1.05 1.06 1.03 0.97 0.98 1.02 0.98 0.83 0.67 0.51 0.39 0.37 0.41 0.41 0.40 0.41 0.42 0.42 0.37 0.31 0.29 0.28 0.28"}, "peaks_in_eV_(and_Mb)": {"r²SCAN, whole hole": "537.3 (1.10), 539.6 (1.04), 544.9 (0.43)", "r²SCAN, half a hole": "537.7 (1.22), 540.7 (1.11)", "LAK, whole hole": "537.4 (1.06), 539.6 (1.02), 545.2 (0.42)"}, "edge_eV": {"r²SCAN, whole hole": 533.19, "r²SCAN, half a hole": 533.12, "LAK, whole hole": 533.2}, "mean_energy_eV": {"r²SCAN, whole hole": 539.4, "r²SCAN, half a hole": 539.96, "LAK, whole hole": 539.4}}, "change_from_the_perfect_film_eV": {"edge": {"r²SCAN, whole hole": 1.92, "r²SCAN, half a hole": 2.11, "LAK, whole hole": 1.98}, "mean energy": {"r²SCAN, whole hole": 1.57, "r²SCAN, half a hole": 2.04, "LAK, whole hole": 1.61}}, "run_times": ["r²SCAN ground state, with core levels and field gradients, in VASP, 2 runs (162 to 163 atoms): 558 to 742 s each on 16 vCPUs (AMD EPYC).", "r²SCAN single point with a core hole, and its absorption at that density, in VASP, 2 runs (162 to 163 atoms): 1,640 to 2,352 s each on 16 vCPUs (AMD EPYC, Intel Xeon).", "r²SCAN single point with half a core hole, and its absorption at that density, in VASP, 2 runs (162 to 163 atoms): 1,996 to 3,062 s each on 16 vCPUs (AMD EPYC).", "LAK single point with a core hole, and its absorption at that density, in VASP, 2 runs (162 to 163 atoms): 2,090 to 2,674 s each on 16 vCPUs (AMD EPYC).", "LAK ground state, with core levels and field gradients, in VASP, 2 runs (162 to 163 atoms): 572 to 909 s each on 16 vCPUs (AMD EPYC, Intel Xeon)."]}